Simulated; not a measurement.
{"formula": "Sr2CaPt7Al2", "space_group": "R-3m", "property": "relaxed structure and formation energy", "method": {"name": "r²SCAN", "program": "our DFT code", "known_error": "On alloys and other crystals with few anions or none in our tests, it missed measured formation enthalpies by 0.05 eV per atom and volumes by 1.5% on average. Its competing phases and elements may have used any of our builds. Put on one zero, their energies agreed within 0.13 meV per atom in nine of ten, but about one magnetic run in fifty ended in another state."}, "notes": ["A learned potential took the relaxation's first steps, and DFT finished it. No distortion of lower symmetry was looked for, except any that an order of spins or orbitals brings, so the crystal may be unstable against one.", "The values with spin–orbit coupling rest on a further run, with no atom moved. All the others leave it out. In our tests on six compounds, our DFT code and VASP differed by 0.01 eV per atom on average in the coupling's effect on the formation energy.", "The hull is built from a list of measured and predicted phases of these elements, in the same method. Most of those were relaxed by a learned potential and then loosely by DFT, which in a few left the potential's cell as it was.", "In our tests the cohesive energies of 22 transition metals missed by 0.4 eV per atom on average, and a compound carries its elements' errors in proportion.", "The states at the Fermi level are averaged over about 0.1 eV.", "A label such as Pt1 counts that element's sites, in the structure's order.", "The formation energy is relative to fcc Sr (ferromagnetic in r²SCAN, unlike the real metal; the moments lower that metal by about 8 meV per Sr atom), fcc Ca, fcc Pt and fcc Al.", "Our list of phases has no other structure of this formula, so none was compared."], "values": {"formation_energy_eV_per_atom": -1.042, "energy_above_hull_meV_per_atom": 8, "cohesive_energy_eV_per_atom": 5.43, "band_gap_eV": 0.0, "states_at_fermi_level_per_eV_per_atom": 0.36, "unenhanced_sommerfeld_coefficient_mJ_per_K2_per_mol_of_atoms": 0.85, "density_g_per_cm3": 11.96, "volume_Å3_per_atom": 18.92, "magnetic_order": "none", "formation_energy_with_spin_orbit_eV_per_atom": -1.009, "band_gap_with_spin_orbit_eV": 0.0, "states_at_fermi_level_with_spin_orbit_per_eV_per_atom": 0.37, "dimensions_of_bonding": 3, "is_polar": false, "nearest_neighbours_Å": {"Pt–Al": 2.49, "Pt–Pt": 2.78, "Ca–Al": 3.23, "Sr–Pt": 3.23}, "neighbours": {"Sr": "12 Pt (6 at 3.23, 3 at 3.30 and 3 at 3.37 Å), 3 Sr at 3.49 Å and 1 Ca at 3.52 Å", "Ca": "6 Al at 3.23 Å, 12 Pt at 3.38 Å and 2 Sr at 3.52 Å", "Pt1": "6 Pt at 2.80 Å and 6 Sr at 3.30 Å [icosahedron]", "Pt2": "2 Al at 2.49 and 2.50 Å (81° apart), 5 Pt (2 at 2.78, 1 at 2.80 and 2 at 2.81 Å), 3 Sr (2 at 3.23 and 1 at 3.37 Å) and 2 Ca at 3.38 Å", "Al": "6 Pt (3 at 2.49 and 3 at 2.50 Å), 3 Ca at 3.23 Å and 3 Al at 3.23 Å"}, "lowest_mixture_of_other_formulas": [{"formula": "Sr3Pt7Al2", "space_group": "R-3m", "share_of_atoms": 0.5, "formation_energy_eV_per_atom": -1.035, "structure_is_by_analogy": true}, {"formula": "CaPt2", "space_group": "Fd-3m", "share_of_atoms": 0.25, "formation_energy_eV_per_atom": -1.024, "structure_is_from": "the Materials Project"}, {"formula": "SrPt3Al2", "space_group": "P6/mmm", "share_of_atoms": 0.25, "formation_energy_eV_per_atom": -1.106}], "energy_above_that_mixture_meV_per_atom": 8}, "structure": {"cell": {"a": 5.592, "c": 25.15}, "sites": [["Sr", "6c", 0, 0, 0.1401], ["Ca", "3a", 0, 0, 0], ["Pt", "3b", 0, 0, 0.5], ["Pt", "18h", 0.1659, 0.8341, 0.4089], ["Al", "6c", 0, 0, 0.3329]], "relaxed_in": "r²SCAN", "before_relaxation": {"source": "a guess, made by putting other elements into another crystal's structure, and relaxing or resizing it with learned potentials", "space_group": "R-3m", "cell": {"a": 5.582, "c": 25.323}, "sites": [["Sr", "6c", 0, 0, 0.1407], ["Ca", "3a", 0, 0, 0], ["Pt", "3b", 0, 0, 0.5], ["Pt", "18h", 0.1663, 0.8337, 0.4091], ["Al", "6c", 0, 0, 0.3331]]}}, "notes_on_the_results": {"notes": ["The relaxed crystal is itself among the listed phases, one built by analogy with a form of Sr₂CaPt₇B₂.", "No lower state came from starting with parallel spins."]}, "run_times": {"relaxation_and_ground_state": ["The learned potential PET-MAD, first guess at the structure, which DFT may not use (12 atoms): 14 s on 4 vCPUs (AMD EPYC).", "Our DFT code, r²SCAN single point, 5 runs (12 atoms): from 11 s (49 k-points, spin-polarised) to 24 s (392 k-points) on 4 vCPUs (AMD EPYC), summing to 95 s.", "Our DFT code, r²SCAN relaxation, 2 runs (12 atoms): 9 s (196 k-points, 4 steps) and 10 s (392 k-points, 3 steps) on 16 vCPUs (AMD EPYC).", "Our DFT code, r²SCAN single point with band energies (12 atoms, 196 k-points, bands at 150 k-points): 15 s on 16 vCPUs (AMD EPYC).", "Our DFT code, r²SCAN single point with density of states (12 atoms, 108 k-points, 864-point k-mesh for the density of states): 9 s on 16 vCPUs (AMD EPYC).", "Our DFT code, r²SCAN+SOC single point with density of states (12 atoms, 108 k-points, 864-point k-mesh for the density of states): 33 s on 16 vCPUs (AMD EPYC).", "Together these used 28 vCPU-minutes."]}}